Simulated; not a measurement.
{"formula": "Ta2Nb5Sn", "space_group": "I4/mmm", "property": "plasma frequency and Fermi velocity", "method": {"name": "r²SCAN", "program": "The DFT code and BoltzTraP2 26.3.1", "known_error": "In our tests on 28 metals, its plasma frequencies missed the measured ones by 13% in the median and were mostly too high, most of all in the magnets Fe and FeSn, at 1.7 and 2.6 times the measured."}, "notes": ["BoltzTraP2 interpolated the bands from 840 irreducible k-points. The sums over the Fermi surface are at 300 K, without spin–orbit coupling. The plasma frequency is Drude's, unscreened. All electrons are taken to have one mean free path λ, which isn't calculated. Correlations that make electrons heavier are left out."], "values": {"plasma_frequency_eV": 4.1, "rms_fermi_velocity_1e5_m_per_s": 3.32, "resistivity_times_mean_free_path_1e-16_ohm_m2": 10.3, "lowest_plasma_frequency_eV": 3.53, "highest_plasma_frequency_eV": 4.36, "resistivity_times_mean_free_path_along_best_axis_1e-16_ohm_m2": 9.37, "resistivity_times_mean_free_path_along_worst_axis_1e-16_ohm_m2": 12.8}, "structure": {"cell": {"a": 4.69, "c": 13.462}, "sites": [["Ta", "4e", 0, 0, 0.247], ["Nb", "2a", 0, 0, 0], ["Nb", "8g", 0, 0.5, 0.131], ["Sn", "2b", 0, 0, 0.5]], "relaxed_in": "r²SCAN", "starting_structure": "a calculated one from the Alexandria database"}, "ground_state": {"method": "r²SCAN", "program": "dft", "energy_above_hull_meV_per_atom": 89, "magnetic_order": "none"}, "notes_on_the_results": {"notes": ["The plasma frequency is 4.36 eV in the ab plane and 3.53 along c, with a root mean square of 4.10. On their own k-mesh, these sums have 1.08 states per eV and atom at the Fermi level.", "The resistivity times λ is 9.37 × 10⁻¹⁶ Ω m² in the ab plane and 12.8 along c, with a harmonic mean of 10.3."]}, "run_times": {"this_property": ["r²SCAN single point with band energies, 2 runs (8 atoms, 288 k-points): 11 s (bands at 60 k-points) and 16 s (bands at 153 k-points) on 4 vCPUs (AMD EPYC).", "r²SCAN single point with band energies, 5 runs (8 atoms, 288 k-points): from 7 s (bands at 338 k-points) to 15 s (bands at 840 k-points) on 16 vCPUs (AMD EPYC), summing to 56 s.", "BoltzTraP2, band interpolation and Boltzmann transport, 4 runs (8 atoms, 7 bands): from 3 s (60 irreducible k-points) to 6 s (840 irreducible k-points) on 4 vCPUs, summing to 16 s.", "Together these used 18 vCPU-minutes."]}}